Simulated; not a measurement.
{"formula": "CaLaFeVO6", "space_group": "Pc", "property": "orbital make-up of the electronic states", "method": {"name": "r²SCAN+U (U = 2.5 eV on Fe and 1 eV on V), with Löwdin's projections of the states", "program": "our DFT code", "known_error": "In our tests on eleven compounds of Cr to Ni, VASP's U, which acts on other orbitals than our DFT code's, gave the d states 1 to 9 points more of the valence edge, in one made the lowest empty state another band's, and moved the d states' centre up by up to 0.4 eV and the anion's p down by up to 0.6 in the five where those were compared, while another choice of orbitals often changes a share by 10 to 60% of itself."}, "notes": ["Our DFT code projects the states on free atoms' orbitals, made orthogonal by Löwdin's method, and our own script averages over energy, so counts and shares are approximate.", "A shell's centre is the mean energy of the middle 80% of its filled states, over all its element's atoms, and its marks are the means around their 10% and 90% points. Its count includes its share of the bonds, so a formally empty shell has one too.", "What a shell has below the lowest energy that is counted, as in the 2s bands of N, O and F, is left out, so its count can be short.", "Energies are from the valence-band top, and states are counted down to −12 eV. A shell may have gaps between its marks, so its centre is a mean and needn't be a level. Weight in a distant band can pull a mark far out, and the centre too.", "The U lowers the filled states of the shell that it acts on and raises the empty ones, so these figures depend on its size.", "The shares of the highest filled and the lowest empty state are means over any states that are degenerate with them. Those within 0.3 eV can differ, since a flatter band nearby can outweigh that state.", "The rest of the states lies in shells that aren't named, such as most elements' outer s, or in no orbital, as between the atoms. Most metals' empty p shells aren't projected on, so their neighbours' counts and shares take in part of that weight.", "The empty d shell of Ca is projected on for the shares, and not for the counts.", "The d shells of Ca and La are wide enough to take in part of the neighbours' states, so their weight in the filled states can be too high.", "The f shell of La is empty in the free atom, so its count is mixed in from other states, and its weight in the filled states depends much on the projection.", "The remaining notes are on the crystal's structure and ground state.", "In our tests on oxides, the gap in r²SCAN with a U missed measured ones by 0.5 eV on average, and was about as often too wide as too narrow.", "r²SCAN+U can choose the wrong magnetic order, or give one to a crystal that really has none."], "caution": "The crystal's structure or ground state is in some doubt; see the notes after the results.", "values": {"filled_shells": {"La 5d": {"electrons_per_atom": 1.2, "centre_eV": -4.18, "lower_mark_eV": -5.9, "upper_mark_eV": -2.4}, "La 4f": {"electrons_per_atom": 0.2, "centre_eV": -3.11, "lower_mark_eV": -5.2, "upper_mark_eV": -1.9}, "Fe 3d": {"electrons_per_atom": 5.6, "centre_eV": -6.69, "lower_mark_eV": -7.8, "upper_mark_eV": -2.7}, "V 3d": {"electrons_per_atom": 2.9, "centre_eV": -3.78, "lower_mark_eV": -5.9, "upper_mark_eV": -0.2}, "O 2p": {"electrons_per_atom": 5.0, "centre_eV": -3.6, "lower_mark_eV": -5.8, "upper_mark_eV": -1.9}}, "shares_within_0.3_eV_of_the_valence_band_top_percent": {"V 3d": 62, "O 2p": 31, "Fe 3d": 2, "La 5d": 1, "Ca 3d": 1, "La 4f": 1, "the rest": 2}, "shares_within_0.3_eV_of_the_conduction_band_bottom_percent": {"V 3d": 61, "Fe 3d": 20, "O 2p": 15, "La 5d": 2, "La 4f": 1, "Ca 3d": 1, "the rest": 2}, "shares_of_the_highest_filled_state_percent": {"V 3d": 61, "O 2p": 31, "Fe 3d": 3, "La 5d": 1, "La 4f": 1, "Ca 3d": 1, "the rest": 2}, "shares_of_the_lowest_empty_state_percent": {"V 3d": 61, "Fe 3d": 24, "O 2p": 10, "La 5d": 2, "La 4f": 1, "Ca 3d": 1, "the rest": 1}}, "structure": {"cell": {"a": 5.472, "b": 5.54, "c": 9.368, "beta": 125.65}, "sites": [["Ca", "2a", 0, 0.2072, 0], ["La", "2a", 0.4787, 0.2789, 0.4996], ["Fe", "2a", 0.2374, 0.251, 0.7507], ["V", "2a", 0.7361, 0.2498, 0.2486], ["O", "2a", 0.0558, 0.033, 0.2877], ["O", "2a", 0.4122, 0.4581, 0.2092], ["O", "2a", 0.486, 0.0302, 0.7132], ["O", "2a", 0.5791, 0.2627, 0.0114], ["O", "2a", 0.9118, 0.2327, 0.4902], ["O", "2a", 0.9905, 0.4652, 0.793]], "relaxed_in": "r²SCAN+U (U = 2.5 eV on Fe and 1 eV on V)", "starting_structure": "a calculated one from the Materials Project"}, "ground_state": {"method": "r²SCAN+U", "program": "our DFT code", "energy_above_hull_meV_per_atom": 18, "magnetic_order": "antiferromagnetic"}, "notes_on_the_results": {"notes": ["The remaining notes are on the crystal's structure and ground state.", "One compound that might be among its lowest competing phases, Ca₃Fe₂V₃O₁₂ (structure by analogy, space group Ia-3d, with 80 atoms in its primitive cell), went uncalculated, so the energy above the hull may be too low.", "The lowest calculated mixture of competing phases rests on the fitted energy of Fe, with which that metal's compounds are usually off by 0.1 eV for each of its atoms, and seldom by over 0.3. Alloys and other metal-rich compounds of Fe are left out in r²SCAN+U, and one of them might lower the mixture.", "The electrons with a U may settle in several states, and this is the lowest that a search found in this cell."]}, "run_times": {"this_property": ["Our DFT code, r²SCAN+U single point with density of states, 2 runs (20 atoms, 144 k-points, 800-point k-mesh for the density of states, spin-polarised): 6.6 to 11 min each on 16 vCPUs (AMD EPYC).", "Of these, the runs added for the analysis of the shells (methods run: r²SCAN+U) used 1.8 vCPU-hours.", "Of these, the runs added for the analysis of the band edges (methods run: r²SCAN+U) used 3.0 vCPU-hours.", "A calculation may also rest on runs that weren't added for it."]}}